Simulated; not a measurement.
{"fragment": "Al", "formula": "Al", "covered_by": "N*, 12 in the cell, or 8.2 a nm²", "face": "θ-CuAl₂(001)", "about": "Part of a network of reactions for the thermal atomic layer deposition of CuAl2 on itself. The slab was cut from the crystal at rev-vdW-DF2's lattice (a = 6.044, c = 4.870 Å), and is 7.1 Å thick, with its lowest 55% of atoms held and Al outermost. In rev-vdW-DF2 it had the lowest surface energy of 29 endings of 9 low-index faces that aren't polar, each in its smallest cell, at chemical potentials midway between those of the film's equilibria with its two neighbouring solids. In rev-vdW-DF2's tests of this slab with Cl, CO and an adatom, a finer k-mesh than the energies' moved an energy of adsorption by up to 0.07 eV (5.8%), a wider cell (where the site was the same) by 0.02 eV (1.8%), and more held layers by 0.10 eV (8.0%), where the percentages are of those energies' mean size. The film is taken to be this form of the crystal, though it may grow in another, or be amorphous.", "method": "Plane-wave PAW DFT in our DFT code. rev-vdW-DF2 made the structures and vibrations, from starts that learned potentials proposed, and r²SCAN+rVV10, optB88-vdW and RPBE are single points on those structures. optB88-vdW is close kin to rev-vdW-DF2, so their agreement shows little. RPBE has no dispersion, so it binds large fragments too weakly, to the slab and to each other. A star marks what is adsorbed. Energies are electronic, with no zero-point energy unless they say so. PET-MAD ran with D3 dispersion. The slab is Al64Cu24, with its lowest 48 atoms held, in a cell of 1.46 nm² by 22.5 Å, with a dipole correction. Its k-mesh is 3×3 for structures and 3×3 for energies, which are extrapolated from a Gaussian smearing of 0.2 eV. Each energy had a search for lower electronic states. rev-vdW-DF2's also tested for a magnet, and the other methods have spin only where it found one. In a bond or a structure the slab's atoms are marked (s) and the layer's (l), and z is from the slab's highest atom under the layer alone. Atoms count as bonded within 1.22 times the sum of their covalent radii plus 0.1 Å, and hollows of different stacking aren't told apart. Wavenumbers are with the slab held still, so by the reduced mass the stretch of a bond to one of its atoms is too low, by up to about half where that atom is much the lighter. The layer is held still too, so the stretch of a heavy atom's bond to one of its light atoms can be several times too low. The layer's copies are spectators, and whatever the equation names is added to them. Every structure has that same count, which stay whole on the slab but are arranged anew, and its energy is taken against the layer alone, as its own search arranged it, which needn't be the lowest way. What is added can squeeze the spectators into the rest of a small cell, which can cost more than on a wide face at this coverage. Only a metal atom that is added, bare or in a complex, may bond to spectators, and not if one of its ligands is their like. Any other bond to one counts as another species, and so as another step. Whether such a layer would form, or last at a process's temperature, isn't tested here.", "the_layer_alone_in_rev-vdW-DF2": {"copies_by_their_bonds": {"N to 3 Al": 8, "N to 3 Al and 1 Cu": 4}, "it_rebuilds_the_face": "It moves atoms of the slab by up to about 1.5 Å."}, "known_errors": ["Against 9 binding energies of H, O and small molecules on Ru, Rh and Ir, derived from measurements, the mean absolute error was 0.33 eV (29% of the mean size) in rev-vdW-DF2, 0.49 (43%) in r²SCAN+rVV10, 0.33 (29%) in optB88-vdW and 0.29 (25%) in RPBE. In rev-vdW-DF2, all of them were too strong. RPBE's error is mostly that of NH₃ and two alkanes, which it binds too weakly or not at all. In rev-vdW-DF2, 7 differences between them of over 0.2 eV (0.61 on average) were 25% off, and 100% had the right sign. So rev-vdW-DF2 missed our pass mark (0.2 eV and 25%, with differences under 50% off and 85% right in sign). Trends between faces are barely tested. No measured case had a halogen, a precursor or a large ligand, or was on Mo or a compound.", "That check is of clean faces. Among spectators only two values were checked, water's binding among O on Ru and CO's barrier to burning among O on Rh (with 0.44 of a layer, against the measured 0.5), and the mean absolute error was 0.18 eV (20% of the mean size) in rev-vdW-DF2, 0.33 (37%) in r²SCAN+rVV10, 0.18 (21%) in optB88-vdW and 0.27 (30%) in RPBE. These are too few for a pass.", "A lower arrangement may exist. A fragment that is no step's reactant has seldom had such a start.", "Of 161 random states and tops on covered faces, a search twice as long from another seed found one lower by over 0.1 eV for 29 (18%), by 1.12 eV at most, and only a higher one for 25. It found one for 1 of the 2 that had none.", "In 14 random cases with no spin in the narrower cells, VASP's r²SCAN+rVV10 gave the saddles' heights over their two ends within 0.008 eV of this program's on average (1.0% of their mean size), and 0.04 eV at worst."], "search": "The learned potential PET-MAD relaxed 64 starts, and then 32 changes to the lowest. Some were set aside, as two spectators came within bonding distance (3 starts); one of the slab's atoms left its site (2 starts). Another learned potential relaxed the lowest again. DFT relaxed 2 of the proposed structures.", "reaction": "Al(solid) → Al*", "its_energy_eV": {"covered": {"rev-vdW-DF2": -0.22, "r²SCAN+rVV10": -0.45, "optB88-vdW": -0.28, "RPBE": 0.09, "range": "0.54 eV, 208% of their mean size (0.23 eV without RPBE)", "signs": "differ, but only by RPBE's"}, "clean": {"rev-vdW-DF2": 0.06, "r²SCAN+rVV10": 0.16, "optB88-vdW": 0.0, "RPBE": 0.04}}, "rise_from_the_clean_face_eV": {"rev-vdW-DF2": -0.28, "r²SCAN+rVV10": -0.62, "optB88-vdW": -0.29, "RPBE": 0.05, "range": "0.67 eV, 216% of their mean size (0.34 eV without RPBE)", "signs": "differ, but only by RPBE's"}, "in_rev-vdW-DF2": {"bonded": "Al to 6 Al and 1 Cu", "bonded_on_the_clean_face": "Al to 4 Al and 1 Cu", "bonds_to_the_slab_Å": {"Al1–Al(s)": [2.49, 2.6, 2.66, 2.69, 2.93, 3.02], "Al1–Cu(s)": [2.64]}, "bader_charge_e": "not given, as its basins were doubtful", "work_function_eV": {"the_layer_alone": 4.26, "with_it": 4.08}, "wavenumbers_cm-1": "161 215 341", "to_the_nearest_spectators_Å": ["Al1–N(l) 3.52", "Al1–N(l) 3.72", "Al1–N(l) 4.00"], "structure_Å": "Al1 0.00 0.00 -1.10; Al(s) -1.70 1.18 -3.29; Al(s) -0.71 -1.74 -3.34; Al(s) 1.23 0.15 -3.49; Cu(s) 0.24 2.50 -1.91; Al(s) 1.74 -1.89 -0.72; Al(s) 2.29 1.35 -1.19; Al(s) -2.20 0.09 0.06; N(l) -3.05 -1.53 -0.23; N(l) -3.08 1.68 0.12; N(l) 3.58 -1.60 -0.29"}, "doubts": ["Some of these results are doubtful; see the notes after them."], "notes_on_the_results": {"doubts": ["Al*, with the layer, moves an atom of the slab by about 1.96 Å, so it doesn't simply lie on the face as that was cut.", "Al* has an atom of Al sunk below the slab's outer ones. Sites under a face weren't sought, so another face's or fragment's may have been missed."]}, "run_times": ["a search for a fragment's layers with the learned potential PET-MAD (112 atoms): 2,345 s on 16 vCPUs (AMD EPYC).", "anneals by molecular dynamics, and relaxations with a learned potential, and not DFT (100 atoms): 89 s on one shared H100.", "relaxations with a learned potential, and not DFT, 2 runs (100 to 101 atoms): 1 s each on one shared H100.", "rev-vdW-DF2 relaxation of a slab in our DFT code, 7 runs (100 to 101 atoms): 64 to 220 s each on 16 vCPUs (AMD EPYC, Intel Xeon).", "rev-vdW-DF2 single point on a slab in our DFT code, with a search for lower electronic states, 3 runs (100 to 101 atoms): 33 to 460 s each on 16 vCPUs (AMD EPYC, Intel Xeon).", "a search for a fragment's poses with the learned potential PET-MAD (89 atoms): 75 s on 16 vCPUs (AMD EPYC).", "a search for a fragment's poses among spectators with the learned potential PET-MAD (101 atoms): 389 s on 16 vCPUs (AMD EPYC).", "r²SCAN+rVV10 single point on a slab in our DFT code, with a search for lower electronic states, 2 runs (100 to 101 atoms): 102 to 150 s each on 16 vCPUs (AMD EPYC).", "optB88-vdW single point on a slab in our DFT code, with a search for lower electronic states, 2 runs (100 to 101 atoms): 40 to 43 s each on 16 vCPUs (AMD EPYC).", "RPBE single point on a slab in our DFT code, with a search for lower electronic states, 2 runs (100 to 101 atoms): 30 to 34 s each on 16 vCPUs (AMD EPYC).", "rev-vdW-DF2 force constants of an adsorbate by finite differences in our DFT code (101 atoms): 137 s on 16 vCPUs (AMD EPYC)."]}